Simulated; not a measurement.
{"formula": "Tl2SrSnO6", "space_group": "R3", "property": "relaxed structure and formation energy", "method": {"name": "r²SCAN", "program": "our DFT code", "known_error": "On oxides and halides in our tests, it missed measured formation enthalpies by 0.07 eV per atom and volumes by 1% on average. Its competing phases and elements may have used any of our builds. Put on one zero, their energies agreed within 0.13 meV per atom in nine of ten, but about one magnetic run in fifty ended in another state."}, "notes": ["A learned potential took the relaxation's first steps, and DFT finished it. No distortion of lower symmetry was looked for, except any that an order of spins or orbitals brings, so the crystal may be unstable against one.", "The values with spin–orbit coupling rest on a further run, with no atom moved. All the others leave it out. In our tests on six compounds, our DFT code and VASP differed by 0.01 eV per atom on average in the coupling's effect on the formation energy.", "The hull is built from a list of measured and predicted phases of these elements, in the same method. Most of those were relaxed by a learned potential and then loosely by DFT, which in a few left the potential's cell as it was.", "Without spin–orbit coupling, which lowers free atoms of Tl, Pb, Bi and Po, the cohesive energy is too high.", "A label such as Tl1 counts that element's sites, in the structure's order.", "Our list of phases has no other structure of this formula, so none was compared.", "The gap of an oxide of Zn, Cd, In or tetravalent Sn in r²SCAN is often half the real one."], "structure": {"cell": {"a": 5.762, "c": 15.208}, "sites": [["Tl", "3a", 0, 0, 0], ["Tl", "3a", 0, 0, 0.4925], ["Sr", "3a", 0, 0, 0.2206], ["Sn", "3a", 0, 0, 0.7049], ["O", "9b", 0.004, 0.3604, 0.4365], ["O", "9b", 0.0265, 0.7422, 0.6136]], "relaxed_in": "r²SCAN", "before_relaxation": {"source": "a calculated one from the Alexandria database", "space_group": "R3", "cell": {"a": 5.834, "c": 15.473}, "sites": [["Tl", "3a", 0, 0, 0], ["Tl", "3a", 0, 0, 0.4924], ["Sr", "3a", 0, 0, 0.2196], ["Sn", "3a", 0, 0, 0.7043], ["O", "9b", 0.0032, 0.3613, 0.4364], ["O", "9b", 0.0236, 0.7395, 0.6135]]}}, "values": {"formation_energy_eV_per_atom": -1.568, "energy_above_hull_meV_per_atom": 64, "cohesive_energy_eV_per_atom": 4.2, "band_gap_eV": 0.78, "gap_is_direct": false, "least_direct_gap_eV": 0.81, "density_g_per_cm3": 8.1, "volume_Å3_per_atom": 14.58, "magnetic_order": "none", "formation_energy_with_spin_orbit_eV_per_atom": -1.548, "band_gap_with_spin_orbit_eV": 0.76, "least_direct_gap_with_spin_orbit_eV": 0.76, "dimensions_of_bonding": 3, "is_polar": true, "nearest_neighbours_Å": {"Sn–O": 2.08, "Tl–O": 2.18, "Sr–O": 2.41}, "neighbours": {"Tl1": "6 O (3 at 2.18 and 3 at 2.44 Å)", "Tl2": "6 O (3 at 2.23 and 3 at 2.42 Å) [TlO₆ octahedron, angles 68 to 106°]", "Sr": "6 O (3 at 2.41 and 3 at 2.59 Å) [SrO₆ octahedron, angles 78 to 107°]", "Sn": "6 O (3 at 2.08 and 3 at 2.09 Å) [SnO₆ octahedron, angles 81 to 99°]", "O1": "1 Sn at 2.08 Å, 2 Tl at 2.23 and 2.44 Å and 1 Sr at 2.59 Å", "O2": "1 Sn at 2.09 Å, 2 Tl at 2.18 and 2.42 Å and 1 Sr at 2.41 Å"}, "shortest_distances_of_other_pairs_Å": {"Tl–Sn": 3.23, "Tl–Sr": 3.36}, "lowest_mixture_of_other_formulas": [{"formula": "Tl2O3", "space_group": "Ia-3", "share_of_atoms": 0.5, "formation_energy_eV_per_atom": -0.783, "structure_is_from": "the Materials Project"}, {"formula": "SrSnO3", "space_group": "Pnma", "share_of_atoms": 0.5, "formation_energy_eV_per_atom": -2.482, "structure_is_from": "the Materials Project"}], "energy_above_that_mixture_meV_per_atom": 64}, "notes_on_the_results": {"notes": ["Through its 6 O, Tl1 shares a face with 1 Sr, edges with 3 Sn, and corners with 6 Tl (Tl–O–Tl 123 to 135°) and 3 Sr. Through its 6 O, Tl2 shares a face with 1 Sn, edges with 3 Sr, and corners with 6 Tl (Tl–O–Tl 123 to 135°) and 3 Sn. Through its 6 O, Sr shares a face with 1 Tl, edges with 3 Tl, and corners with 3 Tl and 6 Sn. Through its 6 O, Sn shares a face with 1 Tl, edges with 3 Tl, and corners with 3 Tl and 6 Sr.", "The formation energy is relative to hcp Tl, fcc Sr (ferromagnetic in r²SCAN, unlike the real metal; the moments lower that metal by about 8 meV per Sr atom), grey Sn and O₂ molecules.", "No moments survive from a start with parallel spins.", "The band gap is indirect, from a point near k = (0.6, −0.17, 0.17) to Γ. The least direct gap lies at Γ. Here k is in the reciprocal axes of the conventional cell."]}, "run_times": {"relaxation_and_ground_state": ["The learned potential PET-MAD, first guess at the structure, which DFT may not use (10 atoms): 9 s on 4 vCPUs (Intel Xeon).", "Our DFT code, r²SCAN single point, 3 runs (10 atoms): from 7 s (98 k-points) to 21 s (320 k-points) on 4 vCPUs (Intel Xeon), summing to 40 s.", "Our DFT code, r²SCAN relaxation (10 atoms, 5×5×5 k-mesh, 5 steps): 26 s on 4 vCPUs (Intel Xeon).", "Our DFT code, r²SCAN single point with band energies (10 atoms, 196 k-points, bands at 139 k-points): 19 s on 16 vCPUs (Intel Xeon).", "Our DFT code, r²SCAN single point with band energies (10 atoms, 196 k-points, bands at 25 k-points): 22 s on 4 vCPUs (Intel Xeon).", "Our DFT code, r²SCAN+SOC single point with band energies (10 atoms, 98 k-points, bands at 10 k-points): 11 s on 16 vCPUs (Intel Xeon).", "Together these used 14 vCPU-minutes."]}}